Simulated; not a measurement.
{"formula": "KCuS", "space_group": "Pnma", "property": "Seebeck coefficient against doping and temperature", "of": {"carriers": "holes"}, "method": {"name": "Boltzmann equation at a constant relaxation time, on r²SCAN's bands with spin–orbit coupling and without rVV10", "program": "The DFT code and BoltzTraP2 26.3.1", "known_error": "In our only tests with gaps over 1 eV in r²SCAN, on three oxides and TiCoSb, whose gaps reach 2.2 eV, it fell short of all 14 measured coefficients, typically by a third. Our checks add no k-points between the lines that a note describes, so a value can occasionally be off by several times what they show, above all where many bands cross near an edge, as in a supercell."}, "notes": ["Each mass is that of one parabolic band with as many holes and the same conductivity or Seebeck coefficient.", "While one sign of carrier conducts, the coefficient depends on how the relaxation time changes with energy, and not on its length. The second set of values has scattering in proportion to the density of states, which in doped crystals missed measurements by more, nearly always falling short, and sometimes had the wrong sign.", "The highest power factor is sought among the dopings of 10¹⁷ to 10²¹ per cm³ that give the coefficient the carriers' own sign, and leave the Fermi level within 0.5 eV of the gap.", "Doping only moves the Fermi level in the static crystal's bands, which is crude at 10²¹ per cm³. Phonon drag and polarons are left out, and whether the crystal can be so doped or so heated isn't calculated.", "The remaining notes are on the crystal's structure and ground state.", "A real form can lie above another if it is made at high pressure or temperature. DFT can also misrank two forms, as r²SCAN puts rutile above anatase, and hcp Co above bcc.", "r²SCAN+rVV10 puts Cu's and Ag's filled d levels too high, so such a compound's gap is typically 0.6 to 1.1 eV too narrow, and can close."], "caution": "Some of these results are doubtful; see the notes after them.", "values": {"net_doping_per_cm3": [1e+18, 1e+19, 1e+20, 1e+21], "seebeck_coefficient_microvolt_per_K": {"300 K": [697, 499, 299, 89], "600 K": [729, 530, 331, 121], "900 K": [749, 550, 351, 146]}, "seebeck_coefficient_with_scattering_by_density_of_states_microvolt_per_K": {"300 K": [730, 532, 333, 121], "600 K": [753, 555, 355, 137], "900 K": [757, 558, 358, 144]}, "seebeck_coefficient_by_axis_microvolt_per_K": {"a": {"300 K": [813, 616, 422, 234], "600 K": [1046, 848, 648, 425], "900 K": [1004, 807, 606, 378]}, "b": {"300 K": [698, 499, 300, 89], "600 K": [729, 530, 331, 121], "900 K": [748, 550, 350, 145]}, "c": {"300 K": [630, 432, 231, 26], "600 K": [718, 520, 324, 183], "900 K": [826, 628, 433, 268]}}, "conductivity_over_relaxation_time_1e18_per_ohm_m_s": {"300 K": [0.028, 0.28, 2.8, 27], "600 K": [0.026, 0.26, 2.6, 24], "900 K": [0.023, 0.23, 2.3, 21]}, "conductivity_over_relaxation_time_by_axis_1e18_per_ohm_m_s": {"a": {"300 K": [2.1e-06, 2.1e-05, 0.00022, 0.0039], "600 K": [1.2e-05, 0.00013, 0.0013, 0.023], "900 K": [4.5e-05, 0.00045, 0.0047, 0.069]}, "b": {"300 K": [0.083, 0.83, 8.2, 80], "600 K": [0.077, 0.77, 7.7, 73], "900 K": [0.07, 0.7, 6.9, 64]}, "c": {"300 K": [0.00054, 0.0054, 0.05, 0.24], "600 K": [0.00034, 0.0034, 0.033, 0.26], "900 K": [0.00036, 0.0036, 0.036, 0.38]}}, "undoped_seebeck_coefficient_microvolt_per_K": {"900 K": -348}, "undoped_seebeck_coefficient_with_scattering_by_density_of_states_microvolt_per_K": {"900 K": -936}, "undoped_seebeck_coefficient_by_axis_microvolt_per_K": {"a": {"900 K": -1140}, "b": {"900 K": -173}, "c": {"900 K": -1128}}, "undoped_conductivity_over_relaxation_time_1e18_per_ohm_m_s": {"900 K": 0.0001}, "undoped_conductivity_over_relaxation_time_by_axis_1e18_per_ohm_m_s": {"a": {"900 K": 2.2e-05}, "b": {"900 K": 0.00026}, "c": {"900 K": 3.5e-05}}, "undoped_carriers_of_each_sign_per_cm3": {"900 K": 1500000000000000.0}, "fermi_level_below_the_valence_band_top_eV": {"300 K": [-0.16, -0.1, -0.04, 0.05], "600 K": [-0.35, -0.23, -0.11, 0.04], "900 K": [-0.56, -0.38, -0.19, 0.02]}, "conductivity_mass_in_electron_masses": {"300 K": [1.0, 1.0, 1.0, 1.1], "600 K": [1.1, 1.1, 1.1, 1.2], "900 K": [1.2, 1.2, 1.2, 1.3]}, "seebeck_mass_in_electron_masses": {"300 K": [4.9, 4.8, 4.7, 3.1], "600 K": [3.1, 3.1, 3.0, 2.3], "900 K": [2.4, 2.4, 2.4, 2.0]}, "highest_power_factor_over_relaxation_time_1e10_W_per_m_K2_s": {"300 K": 34, "600 K": 44, "900 K": 50}, "doping_at_that_power_factor_per_cm3": {"300 K": 4e+20, "600 K": 5e+20, "900 K": 6e+20}, "seebeck_coefficient_at_that_power_factor_microvolt_per_K": {"300 K": 187, "600 K": 190, "900 K": 192}, "gap_of_these_bands_eV": 1.91}, "structure": {"cell": {"a": 10.629, "b": 5.224, "c": 6.179}, "sites": [["K", "4c", 0.1556, 0.25, 0.4791], ["Cu", "4a", 0, 0, 0], ["S", "4c", 0.4114, 0.25, 0.7278]], "relaxed_in": "r²SCAN+rVV10", "starting_structure": "a calculated one from the Materials Project"}, "ground_state": {"method": "r²SCAN+rVV10", "program": "dft", "energy_above_hull_meV_per_atom": 24, "magnetic_order": "none"}, "notes_on_the_results": {"notes": ["The bands have a gap of 1.91 eV, against a gap of 1.92 eV without spin–orbit coupling.", "Within 0.3 eV of their top, the valence bands have maxima at the zone-boundary point k = (0.5, 0, 0.5) (one valley, shared by 2 bands) and at the zone-boundary point k = (0.5, 0, 0.5) (one valley, shared by 2 bands, 0.27 eV lower). Here k is in the reciprocal axes of the conventional cell. Valleys with a barrier of under 15 meV between them count as one. Where two bands cross, the interpolation can make the crossing look like a valley.", "The sums count the calculated bands' states within 1.2 eV of the band edges, with BoltzTraP2's limit on the Fermi function's argument (fd._FD_XMAX) set to 60. For the second set, our script finds the mean squared velocity at each energy in bins of 0.005 meV, on up to eight randomly shifted k-meshes.", "BoltzTraP2 interpolated the bands from 337 k-points that symmetry leaves distinct, and misses further points near the edges by about 1 meV. The crystal's lattice planes lie up to 10.6 Å apart, so each k-point near a band edge was put on a line of 12 across the zone, at right angles to those planes. As a check, the sums were repeated with lines of half as many, and with a Fourier series that is smoother from one line to the next, each time with other random shifts. That changes the given tables of Seebeck coefficients and conductivities by 2% or less, with a coefficient's size taken as at least 86 μV/K and at most 500.", "The undoped values hang on the gap, and the coefficient above all on the assumption that electrons and holes have the same relaxation time. At 900 K they hold only for a perfect crystal, since a real one's defects can outnumber so few carriers. At 300 and 600 K so few carriers cross the gap that they aren't given.", "The values without an axis are for grains of all orientations side by side. It can conduct under 5% as well along a and along c as it does at best, so the coefficient there is of little use.", "The remaining notes are on the crystal's structure and ground state.", "Another structure of this formula, one from Alexandria in space group Cmcm, lies 12 meV per atom below the crystal."]}, "run_times": {"this_property": ["r²SCAN single point, 2 runs (12 atoms): 11 s (36 k-points) and 14 s (108 k-points) on 4 vCPUs (AMD EPYC).", "r²SCAN single point with band energies (12 atoms, 36 k-points, bands at 67 k-points): 7 s on 16 vCPUs (AMD EPYC).", "r²SCAN single point with band energies (12 atoms, 36 k-points, bands at 15 k-points): 12 s on 4 vCPUs (AMD EPYC).", "r²SCAN+SOC single point with band energies, 3 runs (12 atoms, 36 k-points): from 27 s (bands at 28 k-points) to 99 s (bands at 170 k-points) on 16 vCPUs (Intel Xeon), summing to 3.6 min.", "r²SCAN+SOC single point with band energies (12 atoms, 36 k-points, bands at 95 k-points): 64 s on 16 vCPUs (Intel Xeon).", "BoltzTraP2, band interpolation and Boltzmann transport, 3 runs (12 atoms, 13 bands): from 9 s (337 irreducible k-points) to 13 s (280 irreducible k-points) on 4 vCPUs (AMD EPYC), summing to 33 s.", "BoltzTraP2, band interpolation and search for valleys (12 atoms, 13 bands, 248 irreducible k-points): 2 s on 4 vCPUs (AMD EPYC).", "Together these used 81 vCPU-minutes."]}}